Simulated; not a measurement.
{"formula": "Ta6Co16Si7", "space_group": "Fm-3m", "property": "plasma frequency and Fermi velocity", "method": {"name": "r²SCAN", "program": "The DFT code and BoltzTraP2 26.3.1", "known_error": "In our tests on 28 metals, its plasma frequencies missed the measured ones by 13% in the median and were mostly too high, most of all in the magnets Fe and FeSn, at 1.7 and 2.6 times the measured."}, "notes": ["BoltzTraP2 interpolated the bands from 35 irreducible k-points. The sums over the Fermi surface are at 300 K, without spin–orbit coupling. The plasma frequency is Drude's, unscreened. All electrons are taken to have one mean free path λ, which isn't calculated. Correlations that make electrons heavier are left out.", "These are the figures of the magnetic order that is given, and can change much with that order.", "The remaining notes are on the crystal's structure and ground state.", "r²SCAN can give a metal moments that are too large, or that the real one lacks, and can choose the wrong order."], "caution": "The crystal's structure or ground state is in some doubt; see the notes after the results.", "structure": {"cell": {"a": 11.122}, "sites": [["Ta", "24e", 0.2968, 0, 0], ["Co", "32f", 0.1183, 0.1183, 0.1183], ["Co", "32f", 0.3295, 0.3295, 0.3295], ["Si", "4a", 0, 0, 0], ["Si", "24d", 0, 0.25, 0.25]], "relaxed_in": "r²SCAN", "starting_structure": "a calculated one from the Materials Project"}, "values": {"plasma_frequency_eV": 1.35, "rms_fermi_velocity_1e5_m_per_s": 1.0, "resistivity_times_mean_free_path_1e-16_ohm_m2": 31.2}, "ground_state": {"method": "r²SCAN", "program": "dft", "energy_above_hull_meV_per_atom": 0, "magnetic_order": "antiferromagnetic", "kind_of_order_is_decided_in_this_method": false}, "notes_on_the_results": {"notes": ["On their own k-mesh, these sums have 0.82 states per eV and atom at the Fermi level.", "The remaining notes are on the crystal's structure and ground state.", "The magnetic order is undecided, since the lowest states are too close to rank with confidence."]}, "run_times": {"this_property": ["r²SCAN single point with band energies, 4 runs (29 atoms, 7×7×7 k-mesh, spin-polarised): from 55 s (bands at 16 k-points) to 2.6 min (bands at 160 k-points) on 16 vCPUs (AMD EPYC), summing to 7.0 min.", "BoltzTraP2, band interpolation and Boltzmann transport, 2 runs (29 atoms): 5 s (20 bands, 35 irreducible k-points) and 6 s (22 bands, 16 irreducible k-points) on 4 vCPUs (AMD EPYC).", "Together these used 1.9 vCPU-hours."]}}